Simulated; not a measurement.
{"formula": "NaCdAuTe2", "space_group": "Pccm", "property": "refractive index and optical absorption", "method": {"name": "r²SCAN with spin–orbit coupling, by independent particles, with the shift that would give HSE06's gap without the coupling, and without excitons, local fields or phonons", "program": "dft", "known_error": "In our tests it missed 15 measured gaps of compounds of Tl, Pb or Bi by 0.4 eV on average, mostly too low, and eight refractive indices were 4% too high."}, "notes": ["Each transition is smeared by 0.1 eV, which limits how well an onset is placed.", "The onsets share the error of HSE06's gap. In our tests on 150 semiconductors to which it gave 1 to 4 eV, HSE06 missed the measured gap by 0.3 eV on average, and was up to about 1 eV too narrow in ionic ones.", "The remaining notes are on the crystal's structure and ground state.", "The gap in r²SCAN+rVV10 is typically 20 to 30% too narrow, by our tests.", "With spin–orbit coupling a gap in r²SCAN+rVV10 is usually too narrow, so it needn't be nearer the real one than the gap without."], "caution": "Some of these results are doubtful; see the notes after them.", "values": {"refractive_index_at_long_wavelengths": 2.75, "electronic_permittivity": 7.54, "refractive_index_at_589_nm": 3.14, "refractive_index_at_589_nm_by_polarisation": {"along a": 2.98, "along b": 3.48, "along c": 2.93}, "birefringence_at_long_wavelengths": 0.364, "birefringence_at_589_nm": 0.553, "abbe_number": null, "onset_of_direct_absorption_at_1_per_μm_eV": 2.36, "onset_above_band_gap_eV": 0.8, "onset_of_direct_absorption_at_10_per_μm_eV": 2.77, "direct_absorption_at_589_nm_per_μm": 0.15, "efficiency_of_an_ideal_solar_cell_0.5_μm_thick_by_direct_absorption_percent": 10.5}, "structure": {"cell": {"a": 5.243, "b": 7.357, "c": 7.686}, "sites": [["Na", "2e", 0, 0, 0.25], ["Cd", "2h", 0.5, 0.5, 0.25], ["Au", "2d", 0.5, 0, 0], ["Te", "4q", 0.2182, 0.2928, 0]], "relaxed_in": "r²SCAN+rVV10", "starting_structure": "a calculated one from the Alexandria database"}, "ground_state": {"method": "r²SCAN+rVV10", "program": "dft", "energy_above_hull_meV_per_atom": 42, "magnetic_order": "none"}, "notes_on_the_results": {"notes": ["Every transition is moved up by 0.32 eV, which without the coupling would make the least direct gap 1.93 eV, as in HSE06. The coupling narrows r²SCAN's least direct gap by 0.14 eV, to 1.47 eV, which the shift makes 1.79 eV. It narrows r²SCAN's band gap by 0.27 eV, and the same change turns the 1.83 eV in HSE06 into 1.56 eV.", "Direct absorption that is under 1 per μm, but can still matter in a thick piece, begins at the least direct gap of 1.79 eV. The absorption at 589 nm is rough: near that height above the edge, a sum on this k-mesh without the coupling is up to 100% off the converged absorption. The absorption that is given below without the coupling is the converged one.", "Some polarisation reaches 1 per μm at 2.34 eV, and at 2.44 eV all of them do, a spread of 0.10 eV. By axis, it is first reached at 2.34 eV along a, 2.34 eV along b and 2.44 eV along c.", "Up to 9 eV, the mean ε₂, smoothed by 0.1 eV, has a peak of 14 at 3.9 eV.", "Light of 589 nm lies above the direct gap, so the index there is the real part of a complex one, which we haven't tested and which can change fast with the wavelength. The mean index rises by 0.4714 from 656 to 486 nm, for an Abbe number of 4.5, which doesn't count, since the crystal absorbs at or near those wavelengths.", "Sunlight (AM1.5G) offers 27.1 mA/cm² above the band gap of 1.56 eV, of which a film 500 nm thick on a mirror, with no reflection at its front, absorbs 9.3 by direct transitions. With only the radiative loss of a perfect absorber with that gap, a film's efficiency would be 10.5%.", "Without the coupling, by the same functional and shift, absorption would reach 1 per μm at 2.45 eV, which is 0.62 eV above its band gap of 1.83 eV; the spread between polarisations would be 0.33 eV; at 589 nm the absorption would be 0.06 per μm and the index 3.10; a film's efficiency would be 10.6%."]}, "run_times": {"this_property": ["r²SCAN single point, 2 runs (10 atoms): 10 s (45 k-points) and 26 s (128 k-points) on 4 vCPUs (Intel Xeon).", "r²SCAN single point with band energies (10 atoms, 45 k-points, bands at 72 k-points): 10 s on 16 vCPUs (Intel Xeon).", "r²SCAN single point with band energies, 2 runs (10 atoms, 45 k-points): 9 s (bands at 7 k-points) and 19 s (bands at 27 k-points) on 4 vCPUs (Intel Xeon).", "HSE06 single point with band energies (10 atoms, 54 k-points, bands at 6 k-points): 29 s on 16 vCPUs (Intel Xeon).", "r²SCAN+SOC single point with band energies (10 atoms, 45 k-points, with a search for the band edges over many further k-points): 31 s on 16 vCPUs (Intel Xeon).", "r²SCAN+SOC single point with independent-particle optics (10 atoms, 64 k-points, 1,728-point k-mesh for the optics, 266 bands): 8.7 min on 16 vCPUs (Intel Xeon).", "r²SCAN single point with independent-particle optics (10 atoms, 64 k-points, 1,728-point k-mesh for the optics, 133 bands): 2.1 min on 16 vCPUs (Intel Xeon).", "r²SCAN single point with independent-particle optics (10 atoms, 54 k-points, 133 bands, k·p interpolation between the k-points): 1.8 min on 4 vCPUs (Intel Xeon).", "Together these used 3.4 vCPU-hours."]}}